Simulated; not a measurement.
{"formula": "Ba2Pd3InSn4", "space_group": "P-4m2", "property": "plasma frequency and Fermi velocity", "method": {"name": "r²SCAN", "program": "The DFT code and BoltzTraP2 26.3.1", "known_error": "In our tests on 28 metals, its plasma frequencies missed the measured ones by 13% in the median and were mostly too high, most of all in the magnets Fe and FeSn, at 1.7 and 2.6 times the measured."}, "notes": ["BoltzTraP2 interpolated the bands from 216 irreducible k-points. The sums over the Fermi surface are at 300 K, without spin–orbit coupling. The plasma frequency is Drude's, unscreened. All electrons are taken to have one mean free path λ, which isn't calculated. Correlations that make electrons heavier are left out."], "structure": {"cell": {"a": 4.727, "c": 11.433}, "sites": [["Ba", "2g", 0, 0.5, 0.2542], ["Pd", "1a", 0, 0, 0], ["Pd", "2g", 0, 0.5, 0.6202], ["In", "1b", 0.5, 0.5, 0], ["Sn", "1c", 0.5, 0.5, 0.5], ["Sn", "1d", 0, 0, 0.5], ["Sn", "2g", 0, 0.5, 0.8573]], "relaxed_in": "r²SCAN", "starting_structure": "a calculated one from the Alexandria database"}, "values": {"plasma_frequency_eV": 4.34, "rms_fermi_velocity_1e5_m_per_s": 6.62, "resistivity_times_mean_free_path_1e-16_ohm_m2": 17.7, "lowest_plasma_frequency_eV": 3.01, "highest_plasma_frequency_eV": 4.87, "resistivity_times_mean_free_path_along_best_axis_1e-16_ohm_m2": 14.1, "resistivity_times_mean_free_path_along_worst_axis_1e-16_ohm_m2": 35.5}, "ground_state": {"method": "r²SCAN", "program": "dft", "energy_above_hull_meV_per_atom": 24, "magnetic_order": "none"}, "notes_on_the_results": {"notes": ["The plasma frequency is 4.87 eV in the ab plane and 3.01 along c, with a root mean square of 4.34. On their own k-mesh, these sums have 0.42 states per eV and atom at the Fermi level.", "The resistivity times λ is 14.1 × 10⁻¹⁶ Ω m² in the ab plane and 35.5 along c, with a harmonic mean of 17.7."]}, "run_times": {"this_property": ["r²SCAN single point with band energies (10 atoms, 196 k-points, bands at 40 k-points): 26 s on 4 vCPUs (AMD EPYC).", "r²SCAN single point with band energies, 4 runs (10 atoms, 196 k-points): from 16 s (bands at 92 k-points) to 54 s (bands at 320 k-points) on 16 vCPUs (AMD EPYC), summing to 2.1 min.", "BoltzTraP2, band interpolation and Boltzmann transport, 3 runs (10 atoms, 6 bands): from 3 s (40 irreducible k-points) to 5 s (216 irreducible k-points) on 4 vCPUs (AMD EPYC), summing to 13 s.", "Together these used 37 vCPU-minutes."]}}